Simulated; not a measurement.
{"formula": "Ba2BiMnS5", "space_group": "Cmc2_1", "property": "phonon spectrum", "method": {"name": "harmonic phonons by finite displacements in r²SCAN+rVV10", "program": "The DFT code for the forces and phonopy 4.13 for the dynamical matrices, with our own scripts for the force constants, their interpolation and the sums", "known_error": "In our tests of r²SCAN on magnetic insulators, mostly with a U, the highest optical frequency at Γ, without any longitudinal shift, was typically 1% from the measured one and at worst 35% (17 crystals), and the entropy, which lacks the spins' part, up to 22% too low (4). Those tests had phonopy's usual interpolation, and not this one, which hasn't been tested against measurement. It's least sure for the softest sound waves, which it can make too stiff or too soft, and so for the displacements, above all in layers, chains or molecules."}, "notes": ["The force constants are from frozen waves at 8 distinct wavevectors, on a superlattice that is at least 8 Å across. The softest waves were calculated again with more k-points.", "Its magnetic state has less symmetry than its space group, as has any distortion that comes with it, which can split modes, and where it makes two kinds of one named point, the softer is listed.", "The band gap in r²SCAN+rVV10 is too small for Born charges, so the LO–TO splitting is left out near Γ, and the top of each band of modes may be too low. So may the highest frequency, and any gap between the bands may be too wide or not be real.", "On a superlattice under 10 Å across the displacements may be off by 5% or more, since it has few of the long waves on which they rest.", "The sums over the modes are given whether or not the crystal survives to each temperature, and leave out anharmonicity, thermal expansion and the spins' part.", "An instability between the calculated wavevectors could be missed, as could a weak one to a uniform strain.", "The Debye temperature is that of a Debye spectrum with the same mean frequency, and can lie far from the usual one, which rests on the sound waves.", "Wavevectors q are in the reciprocal axes of the conventional cell. After ≡ comes the shortest equivalent one.", "The vibrations are calculated without spin–orbit coupling, which can shift them with such heavy atoms.", "The remaining notes are on the crystal's structure and ground state.", "Without spin–orbit coupling, the gap in r²SCAN+rVV10 of a compound of Pb, Bi or Po can be far wider than the real one, as it is in PbTe and Bi₂Te₃.", "r²SCAN+rVV10 can choose the wrong magnetic order, or give one to a crystal that really has none."], "caution": "Some of these results are doubtful; see the notes after them.", "values": {"has_imaginary_modes": false, "highest_frequency_cm-1": 359, "optical_frequencies_at_gamma_cm-1": [34, 40, 45, 46, 46, 57, 64, 64, 71, 71, 74, 76, 85, 86, 89, 92, 92, 96, 104, 116, 118, 119, 134, 143, 146, 157, 160, 168, 171, 172, 175, 186, 187, 190, 190, 203, 215, 216, 217, 220, 236, 240, 255, 271, 274, 286, 286, 288, 290, 356, 359], "frequencies_at_zone_boundary_cm-1": {"q = (0, 0, 1/2)": [21, 21, 29, 29, 42, 42, 51, 51, 56, 56, 63, 63, 71, 71, 79, 79, 92, 92, 92, 92, 100, 100, 117, 117, 126, 126, 146, 146, 154, 154, 172, 172, 176, 176, 187, 187, 190, 190, 207, 207, 219, 219, 222, 222, 250, 250, 273, 273, 286, 286, 289, 289, 357, 357], "q = (1, 0, 0) ≡ (0, 1, 0)": [21, 34, 36, 37, 41, 42, 44, 55, 55, 58, 60, 65, 69, 77, 77, 85, 86, 88, 91, 94, 101, 102, 111, 111, 125, 132, 147, 155, 157, 161, 167, 171, 172, 184, 186, 190, 191, 193, 206, 209, 216, 220, 222, 224, 240, 245, 273, 274, 288, 289, 289, 290, 356, 359], "q = (1, 0, 1/2) ≡ (0, 1, 1/2)": [29, 29, 35, 35, 42, 42, 53, 53, 59, 59, 66, 66, 73, 73, 73, 73, 88, 88, 91, 91, 101, 101, 111, 111, 128, 128, 152, 152, 160, 160, 171, 171, 176, 176, 191, 191, 193, 193, 207, 207, 219, 219, 221, 221, 243, 243, 274, 274, 288, 288, 289, 289, 357, 357], "q = (1/2, 1/2, 1/2)": [49, 49, 58, 58, 63, 63, 65, 65, 72, 72, 80, 80, 85, 85, 91, 91, 103, 103, 110, 110, 118, 118, 120, 120, 135, 135, 145, 145, 156, 156, 166, 166, 187, 187, 195, 195, 206, 206, 208, 208, 220, 220, 227, 227, 243, 243, 268, 268, 272, 272, 285, 285, 356, 356], "q = (1/2, 1/2, 0)": [49, 50, 57, 58, 63, 63, 67, 68, 70, 76, 77, 79, 82, 86, 90, 93, 101, 105, 109, 109, 117, 118, 121, 121, 133, 136, 144, 145, 157, 158, 162, 169, 187, 188, 192, 198, 205, 205, 208, 209, 219, 221, 223, 229, 236, 248, 268, 270, 272, 273, 284, 287, 354, 358]}, "dispersion_cm-1": {"(ζ, 0, 0)": {"ζ = 0": [0, 0, 0, 34, 40, 45, 46, 46, 57, 63, 64, 71, 71, 74, 76, 85, 86, 89, 92, 92, 96, 104, 116, 118, 119, 134, 143, 146, 157, 160, 168, 171, 172, 175, 186, 187, 190, 190, 203, 215, 216, 217, 220, 236, 240, 255, 271, 274, 286, 286, 288, 290, 356, 359], "ζ = 1/2*": [50, 50, 56, 59, 62, 63, 67, 68, 72, 75, 77, 78, 84, 86, 91, 91, 101, 105, 108, 109, 117, 119, 121, 122, 133, 135, 145, 146, 155, 160, 163, 168, 188, 188, 192, 197, 204, 205, 208, 208, 219, 221, 223, 229, 237, 248, 268, 268, 272, 274, 284, 287, 354, 358], "ζ = 1": [21, 34, 36, 37, 41, 42, 44, 55, 55, 58, 60, 65, 69, 77, 77, 85, 86, 88, 91, 94, 101, 102, 111, 111, 125, 132, 147, 155, 157, 161, 167, 171, 172, 184, 186, 190, 191, 193, 206, 209, 216, 220, 222, 224, 240, 245, 273, 274, 288, 289, 289, 290, 356, 359]}, "(0, ζ, 0)": {"ζ = 0": [0, 0, 0, 34, 40, 45, 46, 46, 57, 63, 64, 71, 71, 74, 76, 85, 86, 89, 92, 92, 96, 104, 116, 118, 119, 134, 143, 146, 157, 160, 168, 171, 172, 175, 186, 187, 190, 190, 203, 215, 216, 217, 220, 236, 240, 255, 271, 274, 286, 286, 288, 290, 356, 359], "ζ = 1/2*": [14, 21, 31, 35, 40, 44, 45, 49, 55, 62, 64, 67, 71, 74, 80, 85, 85, 88, 91, 93, 96, 103, 113, 117, 122, 133, 147, 153, 157, 160, 167, 171, 172, 180, 185, 190, 191, 191, 204, 211, 216, 220, 220, 231, 240, 249, 271, 274, 287, 288, 288, 290, 356, 359], "ζ = 1": [21, 34, 36, 37, 41, 42, 44, 55, 55, 58, 60, 65, 69, 77, 77, 85, 86, 88, 91, 94, 101, 102, 111, 111, 125, 132, 147, 155, 157, 161, 167, 171, 172, 184, 186, 190, 191, 193, 206, 209, 216, 220, 222, 224, 240, 245, 273, 274, 288, 289, 289, 290, 356, 359]}, "(0, 0, ζ)": {"ζ = 0": [0, 0, 0, 34, 40, 45, 46, 46, 57, 63, 64, 71, 71, 74, 76, 85, 86, 89, 92, 92, 96, 104, 116, 118, 119, 134, 143, 146, 157, 160, 168, 171, 172, 175, 186, 187, 190, 190, 203, 215, 216, 217, 220, 236, 240, 255, 271, 274, 286, 286, 288, 290, 356, 359], "ζ = 1/4*": [10, 17, 22, 33, 33, 46, 48, 53, 59, 59, 60, 67, 70, 74, 76, 84, 89, 90, 92, 92, 97, 103, 117, 118, 121, 132, 144, 146, 156, 157, 171, 172, 172, 176, 186, 187, 190, 190, 204, 213, 217, 218, 220, 229, 245, 254, 271, 274, 286, 286, 289, 290, 356, 358], "ζ = 1/2": [21, 21, 29, 29, 42, 42, 51, 51, 56, 56, 63, 63, 71, 71, 79, 79, 92, 92, 92, 92, 100, 100, 117, 117, 126, 126, 146, 146, 154, 154, 172, 172, 176, 176, 187, 187, 190, 190, 207, 207, 219, 219, 222, 222, 250, 250, 273, 273, 286, 286, 289, 289, 357, 357]}}, "density_of_states": {"bin_width_cm-1": 20, "percent_of_modes": [0, 2, 9, 12, 10, 8, 5, 8, 6, 9, 10, 5, 3, 5, 5, 0, 0, 4]}, "mean_frequency_cm-1": 156, "mean_frequency_by_element_cm-1": {"Ba": 88, "Bi": 75, "Mn": 187, "S": 193}, "debye_temperature_of_the_mean_frequency_K": 299, "widest_gap_cm-1": 59, "branch_groups": [{"branches": 52, "range_cm-1": [0, 295], "kinetic_energy_percent": {"S": 55, "Ba": 23, "Bi": 12}}, {"branches": 2, "range_cm-1": [354, 359], "kinetic_energy_percent": {"S": 59, "Mn": 41}}], "zero_point_energy_meV_per_atom": 29.0, "vibrational_free_energy_meV_per_atom": {"50 K": 28, "100 K": 23, "200 K": 1, "298 K": -32, "600 K": -177, "1000 K": -428}, "vibrational_entropy_J_per_K_mol_atoms": {"50 K": 5.3, "100 K": 14.1, "200 K": 27.8, "298 K": 36.9, "600 K": 53.8, "1000 K": 66.4}, "isochoric_heat_capacity_J_per_K_mol_atoms": {"50 K": 8.9, "100 K": 16.6, "200 K": 22.0, "298 K": 23.5, "600 K": 24.6, "1000 K": 24.8}, "isochoric_specific_heat_at_298_K_J_per_g_K": 0.303, "mean_on_site_force_constant_N_per_m": {"Ba": 73, "Bi": 100, "Mn": 147, "S": 79}, "rms_displacement_along_one_axis_at_298_K_Å": {"Ba": 0.106, "Bi": 0.11, "Mn": 0.109, "S": 0.115}, "rms_displacement_along_one_axis_at_0_K_Å": {"Ba": 0.04, "Bi": 0.037, "Mn": 0.049, "S": 0.058}, "rms_displacement_by_axis_at_298_K_Å": {"Ba": {"a": 0.09, "b": 0.117, "c": 0.11}, "Bi": {"a": 0.11, "b": 0.106, "c": 0.113}, "Mn": {"a": 0.092, "b": 0.112, "c": 0.122}, "S": {"a": 0.103, "b": 0.12, "c": 0.121}}}, "structure": {"cell": {"a": 4.206, "b": 17.775, "c": 12.738}, "sites": [["Ba", "4a", 0, 0.1173, 0], ["Ba", "4a", 0, 0.1327, 0.3562], ["Bi", "4a", 0, 0.1993, 0.6603], ["Mn", "4a", 0, 0.4523, 0.2642], ["S", "4a", 0, 0.0198, 0.6947], ["S", "4a", 0, 0.2971, 0.0168], ["S", "4a", 0, 0.3232, 0.3167], ["S", "4a", 0, 0.3437, 0.6764], ["S", "4a", 0, 0.4932, 0.9206]], "relaxed_in": "r²SCAN+rVV10", "starting_structure": "a calculated one from the Alexandria database"}, "ground_state": {"method": "r²SCAN+rVV10", "program": "dft", "energy_above_hull_meV_per_atom": 43, "magnetic_order": "antiferromagnetic"}, "notes_on_the_results": {"notes": ["For the interpolation, each force constant is shared among its pair's periodic images, with weights that fall as the seventh power of their distance, and the shares are then adjusted to meet Born and Huang's conditions of rotational invariance and zero stress. That leaves the modes at the superlattice's own wavevectors as they were calculated.", "With so small a gap the electrons are smeared by 0.15 eV, as a metal's are, which can put some of them across it.", "The zone's boundary is listed only where a wave doubles the cell. The softest mode there has 36% of its kinetic energy on Ba, 33% on Bi and 23% on S, and moves the atoms mostly along b.", "The forces are those of its calculated antiferromagnetic order at 0 K.", "The dispersion's lines are in the reciprocal axes of the conventional cell, and run from Γ up to the wave that doubles the primitive cell. A point with * is interpolated, which is least sure for the lowest branches, and can make a real mode imaginary, or an imaginary one real. On a superlattice under 10 Å across, a low mode with * can be off by half or more, as one was in our test of HfVGe. The moments make some equivalent directions unlike. Each line is only one of those, and its indices don't say which. Without the LO–TO splitting, its longitudinal modes may be too low at ζ = 0, and any interpolated point is less sure.", "The remaining notes are on the crystal's structure and ground state.", "Against the structure on which the magnetic orders were first compared, the lowest one's relaxation shifts atoms by up to 0.09 Å.", "The ground state's band edges weren't searched for again with spin–orbit coupling, so its gap with that may be too wide."]}, "run_times": {"this_property": ["r²SCAN+rVV10 single point, 326 runs (spin-polarised): from 54 s (36 atoms, 48 k-points) to 7.0 min (72 atoms, 48 k-points) on 16 vCPUs, summing to 16 h.", "phonopy, phonon spectrum and thermal properties from given force constants (18 atoms): 2 s on 4 vCPUs (AMD EPYC).", "phonopy, phonon spectrum and thermal properties from given force constants (18 atoms): 4 s on 1 vCPU (Intel Xeon).", "phonopy, phonon density of states from given force constants (18 atoms): 1 s on 1 vCPU (Intel Xeon).", "phonopy, phonon dispersion from given force constants (18 atoms): 1 s on 1 vCPU (Intel Xeon).", "Together these used 259 vCPU-hours."]}}